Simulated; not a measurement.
{"formula": "Na2CaGe6O14", "space_group": "C2", "property": "orbital make-up of the electronic states", "method": {"name": "r²SCAN, with Löwdin's projections of the states", "program": "our DFT code", "known_error": "In our tests on 61 crystals, our DFT code and VASP agreed within 0.05 eV on a centre and 1 point on a share nine times in ten, but another choice of orbitals often changes a share by 10 to 60% of itself, and typically moves a centre by 0.1 eV, or by 0.3 for an early metal's d and 0.7 for a metal's p."}, "notes": ["Our DFT code projects the states on free atoms' orbitals, made orthogonal by Löwdin's method, and our own script averages over energy, so counts and shares are approximate.", "A shell's centre is the mean energy of the middle 80% of its filled states, over all its element's atoms, and its marks are the means around their 10% and 90% points. Its count includes its share of the bonds, so a formally empty shell has one too.", "What a shell has below the lowest energy that is counted, as in the 2s bands of N, O and F, is left out, so its count can be short.", "Energies are from the valence-band top, and states are counted down to −12 eV, or −17 for Ge 4s. A shell may have gaps between its marks, so its centre is a mean and needn't be a level. Weight in a distant band can pull a mark far out, and the centre too.", "The shares of the highest filled and the lowest empty state are means over any states that are degenerate with them. Those within 0.3 eV can differ, since a flatter band nearby can outweigh that state.", "The empty d shell of Ca is projected on for the shares, and not for the counts.", "The d shell of Ca is wide enough to take in part of the neighbours' states, so its weight in the filled states can be too high.", "The remaining notes are on the crystal's structure and ground state.", "The gap in r²SCAN is typically 20 to 30% too narrow, by our tests."], "caution": "Some of these results are doubtful; see the notes after them.", "values": {"filled_shells": {"Ge 4s": {"electrons_per_atom": 0.6, "centre_eV": -7.46, "lower_mark_eV": -9.5, "upper_mark_eV": -4.7}, "Ge 4p": {"electrons_per_atom": 1.0, "centre_eV": -4.27, "lower_mark_eV": -6.4, "upper_mark_eV": -2.2}, "O 2p": {"electrons_per_atom": 5.0, "centre_eV": -2.45, "lower_mark_eV": -6.0, "upper_mark_eV": -0.5}}, "shares_within_0.3_eV_of_the_valence_band_top_percent": {"O 2p": 96, "Ge 4p": 1, "the rest": 2}, "shares_within_0.3_eV_of_the_conduction_band_bottom_percent": {"Ge 4s": 30, "O 2p": 15, "Ge 4p": 1, "the rest": 54}, "shares_of_the_highest_filled_state_percent": {"O 2p": 97, "Ge 4p": 1, "the rest": 2}, "shares_of_the_lowest_empty_state_percent": {"Ge 4s": 30, "O 2p": 12, "the rest": 58}}, "structure": {"cell": {"a": 14.053, "b": 8.228, "c": 4.851, "beta": 90.16}, "sites": [["Na", "4c", 0.2102, 0, -0.0025], ["Ca", "2a", 0, 0.6283, 0], ["Ge", "2a", 0, 0.2079, 0], ["Ge", "2b", 0, 0.9674, 0.5], ["Ge", "4c", 0.1235, 0.3365, 0.5047], ["Ge", "4c", 0.1642, 0.7123, 0.5217], ["O", "4c", 0.0443, 0.3806, 0.2338], ["O", "4c", 0.0641, 0.0622, 0.237], ["O", "4c", 0.0736, 0.8288, 0.6859], ["O", "4c", 0.1077, 0.1936, 0.7671], ["O", "4c", 0.1461, 0.5211, 0.6867], ["O", "4c", 0.1537, 0.706, 0.1758], ["O", "4c", 0.2314, 0.2941, 0.3315]], "relaxed_in": "r²SCAN", "starting_structure": "a calculated one from the Materials Project"}, "ground_state": {"method": "r²SCAN", "program": "our DFT code", "energy_above_hull_meV_per_atom": 11, "magnetic_order": "none"}, "notes_on_the_results": {"notes": ["The rest of the states lies in shells that aren't named, such as most elements' outer s, or in no orbital, as between the atoms. At the conduction-band bottom it is so large that the named shells are a poor description. Most metals' empty p shells aren't projected on, so their neighbours' counts and shares take in part of that weight."]}, "run_times": {"this_property": ["Our DFT code, r²SCAN single point with density of states, 2 runs (23 atoms, 80 k-points, 768-point k-mesh for the density of states): 2.0 to 2.8 min each on 16 vCPUs (Intel Xeon).", "Of these, the runs added for the analysis of the shells (methods run: r²SCAN) used 31 vCPU-minutes.", "Of these, the runs added for the analysis of the band edges (methods run: r²SCAN) used 45 vCPU-minutes.", "A calculation may also rest on runs that weren't added for it."]}}